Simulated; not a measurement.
{"formula": "EuBe13", "space_group": "Fm-3c", "property": "relaxed structure and formation energy", "method": {"name": "r²SCAN", "program": "dft", "known_error": "On alloys and other crystals with few anions or none in our tests, it missed measured formation enthalpies by 0.05 eV per atom and volumes by 1.5% on average. Its competing phases and elements may have used one too. Put on one zero, their energies agreed within 0.13 meV per atom in nine of ten, but about one magnetic run in fifty ended in another state."}, "notes": ["A learned potential took the relaxation's first steps, and DFT finished it. No distortion of lower symmetry was looked for, except any that an order of spins or orbitals brings, so the crystal may be unstable against one.", "The hull is built from a list of measured and predicted phases of these elements, in the same method. Most of those were relaxed by a learned potential and then loosely by DFT, which in a few left the potential's cell as it was.", "The states at the Fermi level are averaged over about 0.1 eV.", "A label such as Be1 counts that element's sites, in the structure's order.", "Our list of phases has no other structure of this formula, so none was compared.", "r²SCAN puts Eu's filled 4f levels too high, which narrows the gap of a compound of divalent Eu or closes it, and its volume can be 5% too small. It also binds trivalent Eu too weakly, by about 0.6 eV for each Eu atom beyond its usual error, in our test against measurement.", "r²SCAN can choose the wrong magnetic order in a metal."], "values": {"formation_energy_eV_per_atom": -0.124, "energy_above_hull_meV_per_atom": 0, "cohesive_energy_eV_per_atom": 3.81, "band_gap_eV": 0.0, "states_at_fermi_level_per_eV_per_atom": 0.24, "unenhanced_sommerfeld_coefficient_mJ_per_K2_per_mol_of_atoms": 0.56, "density_g_per_cm3": 3.28, "volume_Å3_per_atom": 9.73, "magnetic_order": "ferromagnetic", "kind_of_order_is_decided_in_this_method": true, "net_moment_μB_per_formula_unit": 7.03, "dimensions_of_bonding": 3, "is_polar": false, "nearest_neighbours_Å": {"Be–Be": 2.15, "Eu–Be": 3.03}, "neighbours": {"Eu": "24 Be at 3.03 Å", "Be1": "12 Be at 2.15 Å [icosahedron]", "Be2": "10 Be at 2.15 to 2.32 Å and 2 Eu at 3.03 Å"}, "lowest_mixture_of_other_formulas": [{"formula": "EuBe11", "space_group": "I4_1/amd", "share_of_atoms": 0.857, "formation_energy_eV_per_atom": -0.062, "structure_is_by_analogy": true}, {"formula": "Be", "share_of_atoms": 0.143}], "energy_above_that_mixture_meV_per_atom": -71}, "measured": ["Measurements find no magnetic order, down to 2 K, by magnetic susceptibility and heat capacity, on a single crystal (Hidaka et al., arXiv:1901.06120, 2019).", "The measured Debye temperature is about 835 K, from the low-temperature heat capacity, on a single crystal (Hidaka et al., arXiv:1901.06120, 2019).", "The measured Sommerfeld coefficient is about 10.2 mJ/K² per mole of formula units, below about 13 K, from the heat capacity, on a single crystal (Hidaka et al., arXiv:1901.06120, 2019).", "Measured: Sommerfeld coefficient 0.729 mJ/(K² mol of atoms) (roughly, below about 13 K, from the heat capacity, on a single crystal).", "Measured: density 3.282 g/cm³ (X-ray density)."], "structure": {"cell": {"a": 10.291}, "sites": [["Eu", "8a", 0.25, 0.25, 0.25], ["Be", "8b", 0, 0, 0], ["Be", "96i", 0, 0.1125, 0.1761]], "relaxed_in": "r²SCAN", "before_relaxation": {"source": "a calculated one from the Materials Project", "space_group": "Fm-3c", "cell": {"a": 10.313}, "sites": [["Eu", "8a", 0.25, 0.25, 0.25], ["Be", "8b", 0, 0, 0], ["Be", "96i", 0, 0.1127, 0.1758]]}}, "notes_on_the_results": {"notes": ["The formation energy is relative to distorted bcc Eu (antiferromagnetic in r²SCAN) and hcp Be.", "The relaxed crystal is itself among the listed phases, one from the Materials Project, and the Materials Project or the COD lists a sample in its space group."]}, "run_times": {"relaxation_and_ground_state": ["The learned potential PET-OMat, first guess at the structure, which DFT may not use (28 atoms): 10 s on 4 vCPUs (AMD EPYC).", "r²SCAN single point, 4 runs (28 atoms, spin-polarised): from 10 s to 14 s (both of those: 5×5×5 k-mesh, light settings) on 4 vCPUs (AMD EPYC), summing to 46 s.", "r²SCAN single point, 6 runs (spin-polarised): from 8 s (28 atoms, 7×7×7 k-mesh) to 21 s (112 atoms, 32 k-points, light settings) on 16 vCPUs (AMD EPYC), summing to 76 s.", "r²SCAN relaxation (28 atoms, 5×5×5 k-mesh, spin-polarised, 5 steps): 9 s on 16 vCPUs (AMD EPYC).", "r²SCAN single point with band energies (28 atoms, 7×7×7 k-mesh, bands at 47 k-points, spin-polarised): 11 s on 16 vCPUs (AMD EPYC).", "Together these used 29 vCPU-minutes."]}}